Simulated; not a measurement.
{"formula": "YCuZnSi2", "space_group": "I-4m2", "property": "optical response and colour of a metal", "method": {"name": "r²SCAN", "program": "dft", "known_error": "In our tests on 21 metals, its reflectance near 633 nm missed the measured one by 4 percentage points in the median, but by 19 to 28 in copper, TiN and AuAl₂, and in an earlier test by 38 in VN."}, "notes": ["The spectrum is that of independent particles, without local fields or spin–orbit coupling. The free electrons' damping isn't calculated, but taken as 0.1 eV. The transitions between bands are smeared by 0.1 eV, and their lifetimes, which would smooth peaks and dips, are left out.", "A reflectance is a flat surface's at normal incidence, and the colour is that of its mirror reflection in daylight. They and ε are means over polarisations. The film is free-standing and has that mean ε, and the sunlight is AM1.5G. The sphere is far smaller than the wavelength, and a value for a range is a mean over photon energy.", "r²SCAN puts the filled d bands of Cu too high, so any transitions from them begin too low, in a true metal by some tenths of an eV.", "The lowest plasmon is taken as the first energy at which ε₁ rises through zero with an ε₂ under 2, or under 5 if that zero is sharp. The strongest peak of energy loss can lie far higher. Over 8 eV ε₁ often grazes zero, so the plasmon can be many eV wide, and another zero could have counted. Its energy hasn't been tested against measurement."], "structure": {"cell": {"a": 4.012, "c": 10.106}, "sites": [["Y", "2a", 0, 0, 0], ["Cu", "2c", 0, 0.5, 0.25], ["Zn", "2d", 0, 0.5, 0.75], ["Si", "4e", 0, 0, 0.385]], "relaxed_in": "r²SCAN", "starting_structure": "a calculated one from the Alexandria database"}, "values": {"unscreened_plasma_energy_of_free_electrons_eV": 3.85, "polarisation_of_plasmon_and_onset": "none, as they are those of the mean ε", "lowest_plasmon_eV": 15.9, "interband_onset_eV": null, "reflectance_percent": {"450 nm": 51, "550 nm": 49, "633 nm": 51, "650 nm": 51}, "permittivity_at_633_nm": {"ε1": 1.9, "ε2": 18}, "interband_ε2": {"0.5 eV": 70, "0.75 eV": 41, "1 eV": 25, "1.25 eV": 25, "1.5 eV": 23, "2 eV": 18, "3 eV": 17, "5 eV": 9.8}, "colour_CIELAB": {"L*": 76, "a*": 2, "b*": -1, "C*": 2}, "sunlight_absorbed_by_an_opaque_piece_percent": 44, "daylight_through_a_10_nm_film_percent": 25, "width_of_hyperbolic_range_eV": 0.0, "absorption_of_a_small_sphere_in_water_um2_per_um3": {"400 to 700 nm": 13, "700 to 1350 nm": 5.8}, "mean_interband_ε2_from_800_to_2500_nm": 34}, "ground_state": {"method": "r²SCAN", "program": "dft", "energy_above_hull_meV_per_atom": 41, "magnetic_order": "none"}, "notes_on_the_results": {"notes": ["The free electrons' plasma energy is 3.85 eV (3.8 across c and 3.9 along c). The mean ε₁ first rises through zero at 1.30 eV, but with an ε₂ of 24 that is too damped to count as a plasmon. The lowest zero that is sharp, or has little loss, is the plasmon at 15.90 eV.", "The mean ε₂ of the transitions between bands is already over 1 at 0.3 eV, the lowest energy that is looked at, so no onset is given. A clear window, in which it stays under 1 just above the plasmon, is looked for only where the plasmon lies under 5 eV.", "At 633 nm, depending on the polarisation, it reflects 50% across c and 52% along c, a contrast of 3 points by the unrounded values.", "The absorption of a small sphere of it in water has no strong, clear peak between 0.5 and 5 eV, but rises to 54 μm² per μm³ by 5 eV. The sphere's plasmon needs ε₁ near −3.5 and a small ε₂.", "From 3.21 eV to 3.71 eV, ε₁ is negative for one polarisation and positive for another, and that is the widest of several such stretches. But to count as hyperbolic it has to be larger in size than ε₂ in both, and no such range is 0.05 eV wide. Within that stretch it comes nearest at 3.40 eV, where ε is 1.4 + 14i across c and −1.2 + 15i along c."]}, "run_times": {"this_property": ["r²SCAN single point with independent-particle optics (5 atoms, 864 k-points, 56 bands, k·p interpolation between the k-points): 48 s on 4 vCPUs (AMD EPYC)."]}}